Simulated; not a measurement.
{"formula": "BaSrCuAl", "space_group": "R3m", "property": "relaxed structure and formation energy", "method": {"name": "r²SCAN+rVV10", "program": "dft", "known_error": "On layered crystals in our tests, it missed measured formation enthalpies by 0.08 eV per atom and volumes by 1.9% on average. Its competing phases and elements may have used any of our builds. Put on one zero, their energies agreed within 0.13 meV per atom in nine of ten, but about one magnetic run in fifty ended in another state."}, "notes": ["A learned potential took the relaxation's first steps, and DFT finished it. No distortion of lower symmetry was looked for, except any that an order of spins or orbitals brings, so the crystal may be unstable against one.", "The hull is built from a list of measured and predicted phases of these elements, in the same method. Most of those were relaxed by a learned potential and then loosely by DFT, which in a few left the potential's cell as it was.", "In our tests the cohesive energies of 22 transition metals missed by 0.4 eV per atom on average, and a compound carries its elements' errors in proportion.", "The states at the Fermi level are averaged over about 0.1 eV.", "Our list of phases has no other structure of this formula, so none was compared."], "caution": "Some of these results are doubtful; see the notes after them.", "structure": {"cell": {"a": 4.415, "c": 25.3}, "sites": [["Ba", "3a", 0, 0, 0], ["Sr", "3a", 0, 0, 0.1746], ["Cu", "3a", 0, 0, 0.4252], ["Al", "3a", 0, 0, 0.7578]], "relaxed_in": "r²SCAN+rVV10", "before_relaxation": {"source": "a calculated one from the Alexandria database", "space_group": "R3m", "cell": {"a": 4.422, "c": 25.7}, "sites": [["Ba", "3a", 0, 0, 0], ["Sr", "3a", 0, 0, 0.1754], ["Cu", "3a", 0, 0, 0.4264], ["Al", "3a", 0, 0, 0.758]]}}, "values": {"formation_energy_eV_per_atom": -0.109, "energy_above_hull_meV_per_atom": 90, "cohesive_energy_eV_per_atom": 3.12, "band_gap_eV": 0.0, "states_at_fermi_level_per_eV_per_atom": 0.93, "unenhanced_sommerfeld_coefficient_mJ_per_K2_per_mol_of_atoms": 2.2, "density_g_per_cm3": 3.68, "volume_Å3_per_atom": 35.59, "magnetic_order": "ferromagnetic", "kind_of_order_is_decided_in_this_method": false, "net_moment_μB_per_formula_unit": 0.49, "dimensions_of_bonding": 2, "is_polar": true, "nearest_neighbours_Å": {"Cu–Al": 2.55, "Sr–Cu": 3.3, "Ba–Al": 3.44}, "neighbours": {"Ba": "3 Al at 3.44 Å, 3 Cu at 3.45 Å, 6 Ba at 4.42 Å and 1 Sr at 4.42 Å", "Sr": "3 Cu at 3.30 Å and 3 Al at 3.31 Å", "Cu": "3 Al at 2.55 Å, 3 Sr at 3.30 Å and 3 Ba at 3.45 Å", "Al": "3 Cu at 2.55 Å, 3 Sr at 3.31 Å and 3 Ba at 3.44 Å"}, "lowest_mixture_of_other_formulas": [{"formula": "SrCu7Al6", "space_group": "Cmcm", "share_of_atoms": 0.5, "formation_energy_eV_per_atom": -0.345, "structure_is_by_analogy": true}, {"formula": "Ba13Sr2", "space_group": "P-1", "share_of_atoms": 0.243, "formation_energy_eV_per_atom": -0.021, "structure_is_from": "Alexandria"}, {"formula": "BaSr17", "space_group": "C2/m", "share_of_atoms": 0.193, "formation_energy_eV_per_atom": -0.011, "structure_is_by_analogy": true}, {"formula": "Ba4Al5", "space_group": "P6_3/mmc", "share_of_atoms": 0.064, "formation_energy_eV_per_atom": -0.304, "structure_is_from": "the Materials Project"}], "energy_above_that_mixture_meV_per_atom": 90}, "notes_on_the_results": {"notes": ["The strongest bonds, judged by their lengths, form layers, and the shortest contact between those is Ba–Sr at 4.76 Å.", "The formation energy is relative to bcc Ba, fcc Sr (ferromagnetic in r²SCAN+rVV10, unlike the real metal; the moments lower that metal by about 8 meV per Sr atom), fcc Cu and fcc Al.", "The magnetic order is undecided, since no order with opposed spins was tried. DFT often gives a metal weak moments that the real one lacks, so this one's may not be real."]}, "run_times": {"relaxation_and_ground_state": ["The learned potential PET-MAD, first guess at the structure, which DFT may not use (4 atoms): 12 s on 4 vCPUs (AMD EPYC).", "r²SCAN+rVV10 single point, 4 runs (4 atoms): from 8 s (256 k-points, light settings) to 17 s (256 k-points, spin-polarised, light settings) on 4 vCPUs (AMD EPYC), summing to 52 s.", "r²SCAN+rVV10 relaxation, 3 runs (4 atoms): from 18 s (1,728 k-points, 4 steps) to 67 s (1,728 k-points, spin-polarised, 6 steps) on 16 vCPUs (AMD EPYC), summing to 2.1 min.", "r²SCAN+rVV10 relaxation (4 atoms, 338 k-points, 7 steps): 28 s on 4 vCPUs (AMD EPYC).", "r²SCAN+rVV10 single point with band energies (4 atoms, 1,728 k-points, bands at 180 k-points, spin-polarised): 43 s on 16 vCPUs (AMD EPYC).", "Together these used 51 vCPU-minutes."]}}